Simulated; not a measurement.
{"formula": "SbF5", "space_group": "C2/c", "property": "surface energy and band edges", "of": {"face": "(1 1 0)", "termination": "F, with F at 0.26 Å, F at 0.79 Å, F at 1.07 Å and F at 1.56 Å beneath it as cut"}, "method": {"name": "r²SCAN+rVV10 on a slab, with HSE06 for the band edges that are marked so", "program": "dft", "known_error": "In our tests on ten faces, ionisation energies were on average 0.4 eV off in HSE06 and 0.8 in r²SCAN, and up to 1.1 and 1.7 too low (MgO), and seven faces' affinities 0.3 and 0.4 eV off on average, and up to 0.9 and 1.2; the surface energy is untested."}, "notes": ["Layers, chains or molecules can stay where the learned potential left them, with forces under the limit, so the outer atoms' moves are unsure.", "The cut breaks no bond between nearest neighbours.", "The slab is bare and stoichiometric. A learned potential (PET-OMat) chose its cut and starting positions, from which r²SCAN+rVV10 relaxed it, with its middle held. A reconstruction may have been missed.", "The values leave out spin–orbit coupling.", "The remaining notes are on the crystal's structure and ground state.", "The gap of a halide in r²SCAN+rVV10 is typically 25 to 35% too narrow, by our tests."], "caution": "The crystal's structure or ground state is in some doubt; see the notes after the results.", "values": {"surface_energy_J_per_m2": 0.14, "ionisation_energy_eV": 10.89, "electron_affinity_eV": 6.11, "ionisation_energy_hse06_eV": 12.12, "electron_affinity_hse06_eV": 5.81, "gap_at_face_eV": 4.79, "tensile_surface_stress_averaged_over_directions_N_per_m": -0.1, "outer_atoms_move_out_from_slab_middle_A": {"F": 0.03}}, "structure": {"cell": {"a": 9.496, "b": 4.89, "c": 7.557, "beta": 113.87}, "sites": [["Sb", "4a", 0, 0, 0], ["F", "4e", 0, 0.1543, 0.25], ["F", "8f", 0.0925, 0.314, 0.959], ["F", "8f", 0.1924, 0.1523, 0.6382]], "relaxed_in": "r²SCAN+rVV10", "starting_structure": "a calculated one from the Materials Project", "slab": {"atoms": 60, "thickness_A": 21.3, "surface_cell": {"a": 5.34, "b": 7.56, "gamma": 68.9}}}, "ground_state": {"method": "r²SCAN+rVV10", "program": "dft", "energy_above_hull_meV_per_atom": 0, "magnetic_order": "none"}, "notes_on_the_results": {"notes": ["The remaining notes are on the crystal's structure and ground state.", "The crystal's relaxation moved far from the starting structure."]}, "run_times": {"this_property": ["The learned potential PET-OMat, first guess at the structure, which DFT may not use (12 atoms): 16 s on 4 vCPUs (AMD EPYC).", "The learned potential PET-OMat, screening and relaxations of candidate slabs, 3 runs (at most 128 atoms): from 71 s (1 face) to 12 min (18 faces) on 16 vCPUs, summing to 16 min.", "r²SCAN+rVV10 relaxation in a fixed cell, 6 runs (cell with vacuum): from 16 s (60 atoms, 12 k-points, 2 steps) to 50 s (132 atoms, 6 k-points, 4 steps) on 16 vCPUs, summing to 3.2 min.", "r²SCAN+rVV10 single point, 8 runs (cell with vacuum): from 8 s (36 atoms, 6 k-points) to 54 s (84 atoms, 6 k-points) on 16 vCPUs, summing to 3.0 min.", "r²SCAN+rVV10 single point, 4 runs: from 18 s (12 atoms, 72 k-points) to 42 s (36 atoms, 6 k-points, cell with vacuum) on 4 vCPUs (Intel Xeon), summing to 1.9 min.", "r²SCAN+rVV10 single point with band energies, 3 runs (cell with vacuum): from 22 s (60 atoms, 15 k-points, bands at 22 k-points) to 2.3 min (132 atoms, 6 k-points, bands at 17 k-points) on 16 vCPUs, summing to 3.6 min.", "r²SCAN+rVV10 single point with band energies, 2 runs (12 atoms, bands at 1 k-point): 9 s (30 k-points) and 12 s (60 k-points) on 4 vCPUs (Intel Xeon).", "HSE06 single point with band energies (12 atoms, 30 k-points, bands at 1 k-point): 12 s on 16 vCPUs (AMD EPYC).", "HSE06 single point, 3 runs (cell with vacuum): from 23 s (36 atoms, 6 k-points) to 2.1 min (84 atoms, 2 k-points) on 16 vCPUs, summing to 3.0 min.", "Together these used 7.9 vCPU-hours.", "These runs were for 3 cuts of its faces together."]}}